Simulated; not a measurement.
{"formula": "La5Gd3O12", "space_group": "P1", "property": "surface energy and band edges", "of": {"face": "(0 1 0)", "terminations": ["GdO3, with La at 0.17 Å beneath it as cut", "Gd, with 2 O at 0.09 Å beneath it as cut"]}, "method": {"name": "r²SCAN on a slab, with HSE06 for the band edges that are marked so", "program": "dft", "known_error": "Magnets with a gap are untested, and on ten faces of other crystals ionisation energies were on average 0.8 eV too low in r²SCAN and 0.4 eV off in HSE06, and up to 1.7 and 1.1 too low."}, "notes": ["The slab was started in the crystal's magnetic order, and no other was tried at the face.", "The band edges are the crystal's own, and leave out the face's states in the gap, which either side may hold.", "The moments are sizes, for each element's outermost atoms, however deep those lie. Each is within a sphere whose radius is about 0.4 of its atom's shortest bond, so a change in that bond at the face changes the value by that alone.", "The cut breaks 9.1 La–O (2.40 to 2.52 Å) and 4.6 Gd–O (2.28 to 2.46 Å) bonds per nm², for the two new faces together.", "The slab's two sides differ, so its energy and stress are their means, and any pair of numbers is in the order of the terminations.", "The slab's atoms weren't shaken in DFT, so any distortion that orders the orbitals at the face may have been missed. In our tests with a U on six faces whose ions have a choice of orbitals, shaking lowered two surface energies, by 12 and 23%.", "The slab is bare and stoichiometric. A learned potential (PET-OMat, with Tb for Gd) chose its cut and starting positions, from which r²SCAN relaxed it, with its middle held. A reconstruction may have been missed.", "The remaining notes are on the crystal's structure and ground state.", "The gap in r²SCAN is typically 20 to 30% too narrow, by our tests.", "r²SCAN can choose the wrong magnetic order, or give one to a crystal that really has none."], "caution": "Some of these results are doubtful; see the notes after them.", "values": {"mean_surface_energy_J_per_m2": 1.0, "ionisation_energy_eV": [4.49, 4.4], "electron_affinity_eV": [0.53, 0.43], "ionisation_energy_hse06_eV": [5.19, 5.09], "electron_affinity_hse06_eV": [0.11, 0.01], "filled_surface_states_above_valence_top_eV": 0.29, "empty_surface_states_below_conduction_bottom_eV": 0.62, "mean_tensile_surface_stress_averaged_over_directions_N_per_m": 0.4, "outer_atoms_move_out_from_slab_middle_A": [{"O": {"least": -0.19, "greatest": -0.06}, "Gd": -0.26}, {"Gd": -0.27}], "moment_within_spheres_of_topmost_atoms_μB": [{"Gd": 6.76}, {"Gd": 6.77}], "their_moment_within_spheres_in_the_crystal_μB": [{"Gd": 6.85}, {"Gd": 6.86}]}, "structure": {"cell": {"a": 9.636, "b": 9.663, "c": 9.665, "alpha": 109.42, "beta": 109.34, "gamma": 109.43}, "sites": [["La", "1a", 0, 0, 0], ["La", "1a", 0.0011, 0.5035, 0.5103], ["La", "1a", 0.2249, 0.7523, 0.9771], ["La", "1a", 0.2512, 0.47, 0.2298], ["La", "1a", 0.4983, 0.4943, 0.0012], ["La", "1a", 0.5083, 0.0131, 0.5176], ["La", "1a", 0.7235, 0.7509, 0.4815], ["La", "1a", 0.7535, 0.0331, 0.2878], ["La", "1a", 0.7743, 0.25, 0.0316], ["La", "1a", 0.9771, 0.7293, 0.2574], ["Gd", "1a", 0.0337, 0.2824, 0.7562], ["Gd", "1a", 0.253, 0.9751, 0.7284], ["Gd", "1a", 0.2839, 0.2553, 0.5397], ["Gd", "1a", 0.4691, 0.221, 0.2594], ["Gd", "1a", 0.5277, 0.7785, 0.7553], ["Gd", "1a", 0.7481, 0.531, 0.7828], ["O", "1a", 0.0074, 0.7678, 0.036], ["O", "1a", 0.0354, 0.5123, 0.275], ["O", "1a", 0.038, 0.2647, 0.5016], ["O", "1a", 0.2299, 0.2359, 0.2793], ["O", "1a", 0.2362, 0.9858, 0.4755], ["O", "1a", 0.2543, 0.0233, 0.9809], ["O", "1a", 0.2531, 0.2258, 0.7697], ["O", "1a", 0.2676, 0.5336, 0.0121], ["O", "1a", 0.2748, 0.7352, 0.7477], ["O", "1a", 0.4633, 0.7354, 0.4875], ["O", "1a", 0.4729, 0.9697, 0.2443], ["O", "1a", 0.4844, 0.5283, 0.7579], ["O", "1a", 0.5117, 0.4659, 0.2493], ["O", "1a", 0.5194, 0.0343, 0.7762], ["O", "1a", 0.5408, 0.2814, 0.5357], ["O", "1a", 0.7252, 0.2722, 0.267], ["O", "1a", 0.7308, 0.4627, 0.9826], ["O", "1a", 0.7402, 0.767, 0.2363], ["O", "1a", 0.75, 0.9827, 0.0246], ["O", "1a", 0.7629, 0.7518, 0.7376], ["O", "1a", 0.78, 0.0372, 0.5543], ["O", "1a", 0.9544, 0.4812, 0.7371], ["O", "1a", 0.9855, 0.7556, 0.5299], ["O", "1a", 0.9888, 0.2316, 0.9602]], "relaxed_in": "r²SCAN", "starting_structure": "a guess, made by putting other elements into another crystal's structure, and relaxing or resizing it with learned potentials", "slab": {"atoms": 120, "thickness_A": 23.7, "surface_cell": {"a": 9.64, "b": 9.67, "gamma": 70.7}}}, "ground_state": {"method": "r²SCAN", "program": "dft", "energy_above_hull_meV_per_atom": 14, "magnetic_order": "ferrimagnetic", "kind_of_order_is_decided_in_this_method": false}, "notes_on_the_results": {"notes": ["The lowest of the face's empty states lies only 1.05 eV under the lower of the two vacuum levels. If it's on that side, it may reach well outside the face.", "Another cut of this face gives 0.99 J/m², as the mean of its two sides.", "The remaining notes are on the crystal's structure and ground state.", "The magnetic order is undecided, since the lowest states are too close to rank with confidence.", "The gap depends on the order: in r²SCAN and on the same k-points, another state, with opposed spins and no net moment, has a gap that is 0.06 eV wider."]}, "run_times": {"this_property": ["The learned potential PET-OMat, first guess at the structure, which DFT may not use (40 atoms): 11 s on 4 vCPUs (AMD EPYC).", "The learned potential PET-OMat, screening and relaxations of candidate slabs, 5 runs: from 65 s (at most 96 atoms, 1 face) to 6.7 min (at most 200 atoms, 7 faces) on 16 vCPUs, summing to 15 min.", "r²SCAN single point, 29 runs (spin-polarised): from 64 s (40 atoms, 36 k-points) to 13 min (240 atoms, 4 k-points, cell with vacuum) on 16 vCPUs, summing to 1.8 h.", "r²SCAN relaxation in a fixed cell, 12 runs (4 k-points, spin-polarised, cell with vacuum): from 1.7 min (80 atoms, 5 steps) to 5.4 min (120 atoms, 6 steps) on 16 vCPUs, summing to 40 min.", "r²SCAN single point with band energies, 8 runs (spin-polarised): from 23 s (40 atoms, 8 k-points, bands at 1 k-point) to 12 min (120 atoms, 9 k-points, bands at 14 k-points, cell with vacuum) on 16 vCPUs (AMD EPYC), summing to 67 min.", "HSE06 single point with band energies (40 atoms, 8 k-points, bands at 3 k-points, spin-polarised): 97 s on 32 vCPUs (AMD EPYC).", "HSE06 single point, 6 runs (80 atoms, 4 k-points, spin-polarised, cell with vacuum): 6.3 to 9.6 min each on 16 vCPUs, summing to 48 min.", "Together these used 75 vCPU-hours.", "These runs were for 7 cuts of its faces together."]}}